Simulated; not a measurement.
{"formula": "Na3SnCl6", "space_group": "R3", "property": "altermagnetism and spin splitting", "method": {"name": "r²SCAN+rVV10", "program": "dft", "known_error": "Its classing of a given order agreed with a second analysis for all 137 antiferromagnets in our tests, so it is as sure as the calculated order and structure."}, "notes": ["The values leave out spin–orbit coupling.", "The remaining notes are on the crystal's structure and ground state.", "r²SCAN+rVV10 can choose the wrong magnetic order, or give one to a crystal that really has none."], "caution": "The crystal's structure or ground state is in some doubt; see the notes after the results.", "structure": {"cell": {"a": 6.886, "c": 18.411}, "sites": [["Na", "3a", 0, 0, 0], ["Na", "3a", 0, 0, 0.1988], ["Na", "3a", 0, 0, 0.4922], ["Sn", "3a", 0, 0, 0.6901], ["Cl", "9b", 0.0325, 0.34, 0.7648], ["Cl", "9b", 0.0373, 0.6695, 0.2676]], "relaxed_in": "r²SCAN+rVV10", "starting_structure": "a calculated one from the Alexandria database"}, "values": {"is_altermagnet": false, "largest_spin_moment_within_a_sphere_μB": 0.26}, "ground_state": {"method": "r²SCAN+rVV10", "program": "dft", "energy_above_hull_meV_per_atom": 74, "magnetic_order": "antiferromagnetic"}, "notes_on_the_results": {"notes": ["In the calculated order, spins are parallel out to 6.89 Å, and opposed in all of the Sn–Sn pairs at 7.31 Å and in all at 10.04 Å. The real crystal's pattern can be another.", "It isn't an altermagnet, since a translation takes one spin's atoms to the other's, which makes the two spins' bands the same at every k-point. None of the orders that were searched is one.", "The remaining notes are on the crystal's structure and ground state.", "In r²SCAN+rVV10, a gap as narrow as this crystal's is often half the real one, or less.", "By the formula's charges, its Sn has a partly filled s shell, so in the real crystal those ions may split into two valences, and have no moments. In our tests the lowest forms of BaBiO₃, SrBiO₃ and BiO₂ had two Bi sites and no moments."]}}